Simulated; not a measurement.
{"formula": "Zr4Ru3Ir", "space_group": "Pmmm", "property": "electric field gradients and quadrupole couplings", "method": {"name": "r²SCAN", "program": "dft", "known_error": "These runs use's own PAW data, which differ from the ground state's."}, "notes": ["The gradients are for atoms at rest. Vzz is the tensor's principal value of largest size. A coupling is the size of eQVzz/h, for the isotope's tabulated quadrupole moment Q (Stone, IAEA, INDC(NDS)-0833, 2021). A site's number counts its element's sites in the structure's order.", "Spin–orbit coupling is left out, which can move the gradients at and beside Ir. In our tests it moved some heavy elements' by next to nothing, and Bi's in Bi₂Se₃ by over half."], "caution": "Some of these results are doubtful; see the notes after them.", "structure": {"cell": {"a": 3.298, "b": 4.598, "c": 9.189}, "sites": [["Zr", "1a", 0, 0, 0], ["Zr", "1c", 0, 0, 0.5], ["Zr", "2r", 0, 0.5, 0.2481], ["Ru", "1f", 0.5, 0.5, 0], ["Ru", "2s", 0.5, 0, 0.2508], ["Ir", "1h", 0.5, 0.5, 0.5]], "relaxed_in": "r²SCAN", "starting_structure": "a calculated one from the Alexandria database"}, "values": {"sites": {"Zr1": {"Vzz_1e21_V_per_m2": -0.04, "asymmetry": 0.83, "isotope": "91Zr", "quadrupole_coupling_size_MHz": 0.182, "highest_NQR_line_MHz": 0.049}, "Zr2": {"Vzz_1e21_V_per_m2": 1.12, "asymmetry": 0.92, "isotope": "91Zr", "quadrupole_coupling_size_MHz": 4.75, "highest_NQR_line_MHz": 1.27}, "Zr3": {"Vzz_1e21_V_per_m2": 0.53, "asymmetry": 0.63, "isotope": "91Zr", "quadrupole_coupling_size_MHz": 2.27, "highest_NQR_line_MHz": 0.639}, "Ru1": {"Vzz_1e21_V_per_m2": 0.92, "asymmetry": 0.69, "isotope": "101Ru", "quadrupole_coupling_size_MHz": 10.2, "highest_NQR_line_MHz": 2.86}, "Ru2": {"Vzz_1e21_V_per_m2": -0.29, "asymmetry": 0.03, "isotope": "101Ru", "quadrupole_coupling_size_MHz": 3.26, "highest_NQR_line_MHz": 0.979}, "Ir": {"Vzz_1e21_V_per_m2": 6.81, "asymmetry": 0.15, "Vzz_axis": "along a", "isotope": "191Ir", "quadrupole_coupling_size_MHz": 134, "highest_NQR_line_MHz": 67.4}}}, "ground_state": {"method": "r²SCAN", "program": "dft", "energy_above_hull_meV_per_atom": 27, "magnetic_order": "none"}, "notes_on_the_results": {"notes": ["By Löwdin's projections in the DFT code, Ir's d orbitals hold 8.00 electrons, and dxy + dx²−y² − (dxz + dyz)/2 − dz² is −0.07, with z along the axis of Vzz. These counts move charge from anions to cations, so they compare only between sites with like neighbours, and to about 0.03 electron. A positive imbalance makes Vzz more positive, but uneven p orbitals, which aren't counted, often outweigh it.", "The gradient at Ir is less sure than the known error says.", "At Zr1, Zr2, Zr3, Ru1 and Ru2, a coarser mesh of k-points may change the gradient by up to a quarter, or by 0.04 × 10²¹ V/m² where it is small.", "Where the asymmetry is near 1, Vzz's sign and axis say little."]}, "run_times": {"this_property": ["r²SCAN single point with electric field gradients (8 atoms, 2,808 k-points): 3.2 min on 4 vCPUs (Intel Xeon).", "r²SCAN single point with electric field gradients on a coarser k-mesh as a check (8 atoms, 1,300 k-points): 38 s on 4 vCPUs (Intel Xeon).", "r²SCAN single point (8 atoms, 616 k-points): 60 s on 4 vCPUs (Intel Xeon).", "Together these used 19 vCPU-minutes."]}}